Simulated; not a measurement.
{"formula": "Ba2FeTaO6", "space_group": "Fm-3m", "property": "magnetic ground state among collinear orders", "method": {"name": "r²SCAN+U (U = 2.5 eV on Fe)", "program": "dft", "known_error": "On oxides and halides with a U in our tests, it told rightly whether a magnet has a net moment or is an antiferromagnet in 158 of 184, missed measured ordered moments by 0.3 μB on average, and gave an order to 10 of 11 that really have none. Its competing phases and elements may have used one too. Put on one zero, their energies agreed within 0.13 meV per atom in nine of ten, but about one magnetic run in fifty ended in another state."}, "notes": ["The moments are spins alone, and a site's is that within a sphere whose radius is about 0.4 of its atom's shortest bond.", "The values with spin–orbit coupling rest on a further run, with no atom moved and the spins started along c. All the others leave it out.", "In our tests on oxides, the gap in r²SCAN with a U missed measured ones by 0.5 eV on average, and was about as often too wide as too narrow."], "caution": "Some of these results are doubtful; see the notes after them.", "structure": {"cell": {"a": 8.119}, "sites": [["Ba", "8c", 0.25, 0.25, 0.25], ["Fe", "4a", 0, 0, 0], ["Ta", "4b", 0.5, 0.5, 0.5], ["O", "24e", 0.2538, 0, 0]], "relaxed_in": "r²SCAN+U (U = 2.5 eV on Fe)", "starting_structure": "a calculated one from the Materials Project"}, "values": {"magnetic_order": "antiferromagnetic", "kind_of_order_is_decided_in_this_method": true, "net_moment_μB_per_formula_unit": 0.0, "site_moments_μB": {"Fe": [4.05, -4.05], "O": [0.09, -0.09]}, "with_spin_orbit": {"sizes_of_spin_moments_μB": {"Fe": 4.05}}, "without_it_on_the_same_k_points": {"sizes_of_spin_moments_μB": {"Fe": 4.05}}, "list_of_orders": [{"order": "the ground state's order (spins opposed in half of the Fe–Fe pairs at 5.74 Å)", "energy_meV_per_magnetic_atom": -22}, {"order": "spins opposed in 2/3 of the Fe–Fe pairs at 5.74 Å", "energy_meV_per_magnetic_atom": -4.6}, {"order": "parallel spins", "energy_meV_per_magnetic_atom": 0}, {"order": "no moments", "energy_meV_per_magnetic_atom": 2853}]}, "ground_state": {"method": "r²SCAN+U", "program": "dft", "energy_above_hull_meV_per_atom": 0}, "notes_on_the_results": {"notes": ["By their coarse meshes of k-points, the list's energies can be several meV off.", "Spins are opposed in half of the Fe–Fe pairs at 5.74 Å and in all at 8.12 Å. The spins form alternating (111) layers, 4.7 Å apart.", "This is the lowest state found from four collinear starts. The list's distances and energies, per Fe, are from rougher runs with fewer k-points, on the structure relaxed from parallel spins. With the full k-points, and relaxed only where that promised a gain, this state lies 22 meV per Fe below parallel spins. Relaxing this order promised next to no gain, so its structure is the one to which the parallel start relaxed. In the list, the state at +2853 is a metal."]}}